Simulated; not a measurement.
{"formula": "Sr3Al2As4", "space_group": "C2/c", "property": "point defect", "of": {"defect": "Si on Al's site"}, "method": {"name": "DD-RSH-CAM supercell at one k-point, with the atoms held where r²SCAN+rVV10 left them after a search in PBEsol, and corrected for its size", "program": "VASP 6.6.1, with our DFT code for the band gap and the permittivities, and pydefect 0.10.1 for the correction", "known_error": "Seventeen donors' levels were 0.19 eV from measured ones on average, but the six deeper than 0.1 eV were 0.4 off and the worst 1.7."}, "notes": ["Charges from +1 to −1 were calculated, in a supercell of 54 atoms whose images lie 10.4 Å apart. There, at one mean-value k-point, away from Γ, VASP relaxed eleven defect structures with PBEsol, and then, with r²SCAN+rVV10, the best at each charge that the defect held. A relaxation stops, often at its first step in the second functional, once it is predicted to gain under 4 meV more in the first or 8 meV in the second, and that gain is counted. One that runs out of steps may have up to 50 meV left. The size correction (after Kumagai and Oba) uses a static permittivity of 13.6 to 17.4 by axis.", "VASP then ran DD-RSH-CAM on four of the defect's structures and on the perfect cell, with the atoms held. Those are the states that were stable in r²SCAN or might become so, and the hybrid hasn't tested any other charge. The valence-band top is the perfect cell's highest level, moved by r²SCAN's step from its k-point to the true top, and the gap of 1.9 eV is DD-RSH-CAM's by our DFT code. DD-RSH-CAM's share of exact exchange falls from 100% at short range to 12% at long range, which is the inverse of the crystal's electronic permittivity, and is half way between at 0.4 Å.", "Only the nearest neighbours are listed, so longer bonds may be left out.", "The remaining notes are on the crystal's structure and ground state.", "The gap in r²SCAN+rVV10 is typically 20 to 30% too narrow, by our tests."], "caution": "Some of these results are doubtful; see the notes after them.", "values": {"host_band_gap_eV": 1.91, "stable_charges": [1, 0, -1], "transition_levels": [{"charges": "+1/0", "above_valence_band_eV": 1.54, "below_conduction_band_eV": 0.37}, {"charges": "0/-1", "above_valence_band_eV": 1.64, "below_conduction_band_eV": 0.27}]}, "structure": {"cell": {"a": 13.5, "b": 10.442, "c": 6.806, "beta": 90.48}, "sites": [["Sr", "4e", 0, 0.0982, 0.25], ["Sr", "8f", 0.1221, 0.3704, 0.5381], ["Al", "8f", 0.205, 0.1234, 0.9189], ["As", "8f", 0.116, 0.3245, 0.0245], ["As", "8f", 0.159, 0.0822, 0.5741]], "relaxed_in": "r²SCAN+rVV10", "starting_structure": "a calculated one from the Materials Project"}, "ground_state": {"method": "r²SCAN+rVV10", "program": "our DFT code", "energy_above_hull_meV_per_atom": 0, "magnetic_order": "none"}, "notes_on_the_results": {"notes": ["As the Fermi level rises through the gap, the defect's charge goes from +1 to 0, then −1. (+1/0) lies 1.54 eV above the valence-band top and 0.37 eV below the conduction-band bottom. (0/−1) lies 1.64 eV above the valence-band top and 0.27 eV below the conduction-band bottom.", "Counting from the valence-band top, the study from r²SCAN+rVV10's energies, in HSE06's gap of 1.8 eV, has (+1/0) at 1.29 eV; (0/−1) unsettled at 1.62 eV. That puts (+1/0) 0.48 eV below HSE06's conduction-band bottom. That study's energy at a charge of 0 isn't plain r²SCAN's, whose self-interaction tends to spread a carrier. The trapped electron's energy is taken from its orbital, as calculated in the same structure without that carrier. Not all of that study's levels are settled.", "At a charge of +1, it has 4 As at 2.37 to 2.42 Å, where Al had 4 As at 2.46 to 2.53 Å. At a charge of 0, with one unpaired electron and 32% of the atoms' spin on one Si, it has 4 As at 2.40 to 2.54 Å, where Al had 4 As at 2.46 to 2.53 Å. At a charge of −1, it has 4 As at 2.43 to 2.94 Å, where Al had 4 As at 2.46 to 2.53 Å.", "With self-interaction taken out, the study in r²SCAN traps an electron 0.48 eV from the conduction-band bottom, at a charge of 0. Methods can differ by half an eV or more on such a carrier, even on one structure.", "The charge 0 is stable by only 0.05 eV, which is within this method's error, so it may not be stable at all."]}, "run_times": {"this_property": ["Our DFT code, r²SCAN DFPT permittivity and Born charges with their ground state (18 atoms, 50 k-points, further k-points of its own for the field's response): 3.0 min on 16 vCPUs (AMD EPYC).", "Our DFT code, RPA@r²SCAN dielectric matrix at one q-point with its ground state (18 atoms, 2 k-points, 2,001 empty bands, 150 eV screening cutoff): 91 s on 16 vCPUs (AMD EPYC).", "Our DFT code, DD-RSH-CAM single point (18 atoms, 36 k-points): 2.4 min on 32 vCPUs (AMD EPYC).", "Our DFT code, DD-RSH-CAM's screened stand-in single point with band energies (18 atoms, 36 k-points, bands at 2 k-points): 3.1 min on 32 vCPUs (AMD EPYC).", "Our DFT code, r²SCAN single point (18 atoms, 24 k-points): 7 s on 4 vCPUs (AMD EPYC).", "Our DFT code, r²SCAN single point (18 atoms, 90 k-points): 14 s on 16 vCPUs (AMD EPYC).", "Our DFT code, r²SCAN single point with band energies (18 atoms, 24 k-points, bands at 64 k-points): 16 s on 16 vCPUs (AMD EPYC).", "Our DFT code, r²SCAN single point with band energies, 2 runs (18 atoms): 12 s (24 k-points, bands at 5 k-points) and 27 s (50 k-points, bands at 4 k-points) on 4 vCPUs (AMD EPYC).", "Our DFT code, HSE06 single point with band energies (18 atoms, 36 k-points, bands at 1 k-point): 2.2 min on 32 vCPUs (AMD EPYC).", "Our DFT code, r²SCAN DFPT Γ-point phonons, permittivity and Born charges with their ground state (18 atoms, 30 k-points, further k-points of its own for the field's response): 7.4 min on 16 vCPUs (Intel Xeon).", "pydefect, finite-size charge corrections, 18 runs: 2 to 4 s each on 4 vCPUs (AMD EPYC), summing to 41 s.", "Its runs, timed or not, include those on the perfect crystal, and the semilocal search for the defect's structures."]}}